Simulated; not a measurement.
{"series": "Guests put into the same voids of amorphous Ti₃₇Al₂₇C₃₆, in which only the guest changes", "guest": "V", "host": "amorphous Ti₃₇Al₂₇C₃₆", "what": "One extra V atom, put in turn into each cell's roomiest void and the roomiest that lies 4.5 Å or more from that, and the lowest way that was found out of the place in which it comes to rest. That can be the site of a host atom, which it has pushed away. These are single hops, often uphill or with neighbours moving too, and not a path across the film.", "method": "Plane-wave PAW DFT in our DFT code, in neutral cells at the host's own lattice, with a Gaussian smearing of 0.1 eV and no vibrational terms. r²SCAN relaxed the atoms to about 0.025 eV/Å, and ran climbing-image elastic bands to 0.06, at the one k-point (¼, ¼, ¼) and without the program's default test that a top has only one unstable direction. Its energies are single points with a search for lower electronic states, on a shifted 2×2×2 mesh, with a smooth cutoff centred on 510 eV, and are extrapolated to no smearing. PBEsol and RPBE have the same structures, scaled to the host's volume in that functional, with no relaxation or search of their own, so a very low barrier can come out negative. They start from r²SCAN's state, or for a foreign guest from V to Ni afresh, with a moment on it.", "search": "The learned potential PET-MAD-S 1.6 let the guest fall, up to six times, to any lower state that it found within 2 Å or behind a barrier under 0.3 eV. It then pulled it in up to 16 directions until it rested in a well 2 Å or more away, and relaxed up to six of those paths. r²SCAN ran up to four of the lowest. From r²SCAN's start, another learned potential then made bands to up to 32 points around the guest, and r²SCAN ran up to three of the lowest. Where r²SCAN met a lower start, both searches proposed again from there, for up to six rounds in all. r²SCAN's lowest band from the last start that moves the guest 1.8 Å or more is given, with any that ends in a well preferred.", "definitions": "The solution energy is the cell's with the guest, less the host's and that of an atom of the guest's element. Where the host relaxed to a lower state once the guest was taken out, that state is the reference (host_settled_by_eV). The barrier is the path's top over its start, and the top over the element is the sum of those two. Any settling of the glass along the path counts in its top and end. An element's reference is its crystal, relaxed in each functional: body-centred cubic V. A rate is (kT/h) exp(−barrier/kT), with that prefactor assumed, for a guest that is already at the start. It ignores the hop back, and so is no rate of diffusion. Neighbours lie within 0.45 Å of the sum of the two covalent radii. Charges and volumes are Bader's, and are null where the program warned of unstable basins at or beside the guest, and for Be, whose charges proved erratic. Moments are Hirshfeld's, and in a host that is otherwise no magnet a small one on the cell alone may be an artefact. atoms_near lists those within 3.6 Å of the guest, by their x, y and z from it in Å. band is at the one k-point, and gives each image's distance of the guest from its start in Å, and its energy in eV. Of the other bands, an unfinished one was usually stopped as too high, so its top is no saddle, and one to no well ends under 0.05 eV below its top. band's_warnings are the program's own codes. estimated_change_at_a_relaxed_volume_eV comes from the pressures and the bulk modulus, and isn't included in any value.", "lab_check": "This missed its check. It rests on three loose measurements of Cu's activation energy, with a mark of 25% on average. The last probably includes the energy of solution, and our mean top over the element is 58% under it. We found no value that we could use for amorphous Ta–N, Ta–Si–N, Ti–Si–N, W–N or a carbide. In 32 scored cases in metallic glasses the same barrier was on average 53% off, and too low in all. So these single hops' barriers and rates shouldn't be taken for those of long-range diffusion. No solution energy was checked.", "known_errors": "Sites differ, so in nitrides and carbides a case's mean solution energy has a standard error of about 0.24 eV (34% of its typical size), and its mean barrier one of 0.23 eV (18%). In other hosts those are 0.16 eV (26%) and 0.18 eV (16%). A missed path leaves a barrier too high, and a missed site leaves a solution energy too high and usually its barrier too low. A settling of the glass that no run exposed counts as binding, and leaves a solution energy too low. The later rounds of the search lowered the first round's top by over 0.1 eV in 161 of 791 voids. In 5% of hops the motion across the top is chiefly the host's, so the barrier of the guest's own step may differ. In 15 cases, a search twice as hard from another seed moved 90 solution energies by a mean of 0.24 eV (31% of their mean size): 22 down and 14 up by over 0.1 eV, and at worst by 2.0. It moved 88 barriers by a mean of 0.29 eV (22% of their mean size): 22 down and 24 up by over 0.1 eV, and at worst by 2.5. It moved those 15 cases' mean barriers by a mean of 0.16 eV (12% of their mean size). Going from the one k-point to the mesh moved 1309 barriers of voids and vacancies by a mean of 0.05 eV (5% of their mean size), and a 3×3×3 mesh then moved 16 voids' barriers by a mean of 0.02 eV (1% of their mean size). VASP's r²SCAN, on the same structures, differed from 23 barriers by a mean of 0.005 eV (0.5% of their mean size). The test of a top's order left 13 voids' barriers unchanged, 12 of them in metallic glasses. Three more, in trial cells of nitrides, gave no comparison, as the repeat found a lower start. No larger cell was tried.", "the_host": {"cells": "3 periodic cells with no surface, chosen from four or five for a low energy and no strong Bragg peak, though so small a cell can be partly ordered or demixed. Learned potentials quenched them from the melt (NEP89, under 1 GPa, at about 8 and 10 K/ps; PET-MAD-S 1.6 at about 200 K/ps). The learned PET-MAD-S 1.6 annealed each briefly and kept whichever of 550 or more local disturbances, swaps of unlike atoms among them, lowered it, and r²SCAN relaxed it to about zero stress. Such a glass can still settle further, and a deposited film can be more porous, less pure or crystalline.", "atoms_in_a_cell": {"Al": 30, "C": 40, "Ti": 40}, "in_r²SCAN_without_spin": {"density_g_cm3": 3.9, "one_cell's_rough_bulk_modulus_GPa": 140, "states_at_the_Fermi_level_per_eV_and_atom": 0.38}}, "over_the_voids": {"solution_energy_eV": {"count": 6, "mean": {"r²SCAN": 0.28, "PBEsol": 0.17, "RPBE": 0.33}, "r²SCAN's_range": [-0.43, 0.79], "r²SCAN's_standard_error": 0.23, "methods'_agreement_beyond_0.05_eV": {"on_each_member's_sign": {"agree": 5, "disagree": 0, "too_close_to_tell": 1}, "on_each_pair's_order": {"agree": 12, "disagree": 0, "too_close_to_tell": 3}}}, "barrier_eV": {"count": 6, "mean": {"r²SCAN": 0.95, "PBEsol": 1.0, "RPBE": 0.9}, "r²SCAN's_range": [0.43, 1.63], "r²SCAN's_standard_error": 0.17, "methods'_agreement_beyond_0.05_eV": {"on_each_member's_sign": {"agree": 6, "disagree": 0}, "on_each_pair's_order": {"agree": 13, "disagree": 0, "too_close_to_tell": 2}}}, "top_over_the_element_eV": {"count": 6, "mean": {"r²SCAN": 1.23, "PBEsol": 1.18, "RPBE": 1.23}, "r²SCAN's_range": [1.8], "r²SCAN's_standard_error": 0.15, "methods'_agreement_beyond_0.05_eV": {"on_each_member's_sign": {"agree": 6, "disagree": 0}, "on_each_pair's_order": {"agree": 11, "disagree": 2, "too_close_to_tell": 2}}}}, "voids": [{"cell": 1, "solution_energy_eV": {"PBEsol": -0.25, "RPBE": -0.06}, "barrier_eV": {"r²SCAN": 1.06, "PBEsol": 0.89, "RPBE": 0.95}, "top_over_the_element_eV": {"r²SCAN": 0.87, "PBEsol": 0.63, "RPBE": 0.89}, "end_over_start_eV": {"r²SCAN": 0.29, "PBEsol": 0.45, "RPBE": 0.32}, "log10_of_the_hop's_rate_per_s": {"100 °C": {"r²SCAN": -1.5, "PBEsol": 0.9, "RPBE": 0.0, "spread": 2.4}, "400 °C": {"r²SCAN": 5.2, "PBEsol": 6.5, "RPBE": 6.0, "spread": 1.3}}, "in_r²SCAN": {"start's_distance_from_the_void_Å": 0.9, "at_the_start": {"neighbours": {"Al": {"count": 5, "shortest_Å": 2.61, "mean_Å": 2.71}, "C": {"count": 1, "shortest_Å": 2.07, "mean_Å": 2.07}, "Ti": {"count": 6, "shortest_Å": 2.56, "mean_Å": 3.12}}, "charge_e": null, "moment_μB": 1.6, "cell's_moment_μB": 1.3, "moment's_size_in_each_method_μB": {"r²SCAN": 1.6, "PBEsol": 0.0, "RPBE": 0.8}}, "host_atoms_displaced_over_1_Å_at_the_start": {}, "rise_in_the_cell's_pressure_on_insertion_GPa": 0.69, "estimated_change_at_a_relaxed_volume_eV": {"solution_energy": -0.01, "barrier": 0.0}, "at_the_top": {"neighbours": {"Al": {"count": 5, "shortest_Å": 2.62, "mean_Å": 2.75}, "C": {"count": 1, "shortest_Å": 2.36, "mean_Å": 2.36}, "Ti": {"count": 5, "shortest_Å": 2.63, "mean_Å": 2.83}}, "charge_e": null, "moment_μB": 1.4, "cell's_moment_μB": 1.2, "moment's_size_in_each_method_μB": {"r²SCAN": 1.4, "PBEsol": 0.0, "RPBE": 0.0}, "atoms_near": "C 2.07 -1.14 -0.01; Al 2.45 0.93 0.18; Ti -1.10 0.41 -2.35; Al -0.74 -2.13 1.38; Ti 0.67 -2.08 -1.54; Al -2.47 1.09 -0.04; Al -0.29 1.05 2.48; Ti -0.38 2.73 0.24; Ti 1.61 -0.98 2.09; Al -2.29 -1.79 -1.00; Ti 1.09 2.50 -1.82; C -1.03 -1.76 -2.74; Al 1.59 0.34 -3.09"}, "moving_most_across_the_top": "Al, 2.7 Å from the guest", "at_the_end": {"neighbours": {"Al": {"count": 5, "shortest_Å": 2.44, "mean_Å": 2.7}, "C": {"count": 1, "shortest_Å": 2.2, "mean_Å": 2.2}, "Ti": {"count": 6, "shortest_Å": 2.53, "mean_Å": 2.85}}, "charge_e": null, "moment_μB": 1.5, "cell's_moment_μB": 1.3, "moment's_size_in_each_method_μB": {"r²SCAN": 1.5, "PBEsol": 0.0, "RPBE": 0.4}}, "jump_Å": 2.01, "neighbours_left_behind": 5, "other_atoms_that_moved_over_1_Å": ["Al 1.9"], "band": [[0.0, 0.0], [0.2, 0.09], [0.5, 0.31], [1.1, 0.98], [1.6, 0.83], [1.7, 0.94], [1.7, 0.9], [1.7, 1.04], [1.8, 1.1], [1.9, 0.77], [2.0, 0.48]], "other_bands'_tops_eV": ["1.40", "1.41", "1.40 (unfinished)", "1.51 (unfinished)", "2.08 (unfinished)"], "moved_with_spin": true, "rise_in_the_cell's_pressure_from_start_to_top_GPa": -0.08}}, {"cell": 1, "doubts": ["Some of these results are doubtful; see the notes after them."], "barrier_eV": {"PBEsol": 0.69, "RPBE": 0.51}, "end_over_start_eV": {"PBEsol": 0.09, "RPBE": -0.08}, "log10_of_the_hop's_rate_per_s": {"100 °C": {"r²SCAN": 3.3, "PBEsol": 3.5, "RPBE": 6.0, "spread": 2.7}, "400 °C": {"r²SCAN": 7.8, "PBEsol": 8.0, "RPBE": 9.4, "spread": 1.6}}, "host_settled_by_eV": {"r²SCAN": 0.55}, "in_r²SCAN": {"start's_distance_from_the_void_Å": 0.7, "at_the_start": {"neighbours": {"Al": {"count": 4, "shortest_Å": 2.42, "mean_Å": 2.63}, "C": {"count": 6, "shortest_Å": 2.1, "mean_Å": 2.37}, "Ti": {"count": 6, "shortest_Å": 2.42, "mean_Å": 2.9}}, "charge_e": null, "moment_μB": 0.0, "atoms_near": "C -0.41 1.03 1.77; C 0.05 1.01 -2.05; C -0.34 -1.82 1.41; C 2.28 -0.57 0.13; Al 1.03 -2.17 -0.21; C 0.83 1.67 1.53; Ti -0.38 2.36 -0.40; Al -0.50 -1.22 -2.08; Ti 1.35 -0.53 2.15; Al 2.13 1.63 0.12; C -2.33 -0.73 -1.22; Ti -1.63 -0.44 2.38; Al -2.88 0.57 0.28; Ti -2.10 -2.21 0.16; Ti 2.23 0.40 -2.17; Ti -2.12 0.93 -2.34; C -2.42 2.41 -0.60"}, "host_atoms_displaced_over_1_Å_at_the_start": {"C": 2}, "rise_in_the_cell's_pressure_on_insertion_GPa": 0.25, "estimated_change_at_a_relaxed_volume_eV": {"solution_energy": 0.01, "barrier": 0.0}, "at_the_top": {"neighbours": {"Al": {"count": 4, "shortest_Å": 2.42, "mean_Å": 2.74}, "C": {"count": 3, "shortest_Å": 2.03, "mean_Å": 2.23}, "Ti": {"count": 6, "shortest_Å": 2.5, "mean_Å": 2.96}}, "charge_e": 0.69, "volume_Å³": 12.4, "moment_μB": 0.9, "cell's_moment_μB": 0.8, "moment's_size_in_each_method_μB": {"r²SCAN": 0.9, "PBEsol": 0.0, "RPBE": 0.0}, "atoms_near": "C -2.02 -0.11 0.21; C 0.66 1.85 -0.61; Al 0.33 -2.40 -0.11; Ti -1.67 1.61 -0.93; C -1.00 -0.08 -2.38; Al 1.88 -1.16 1.37; Al 0.68 1.05 -2.50; Ti -1.67 -1.63 1.64; C 0.26 -1.10 2.63; Ti 0.16 2.69 1.21; Ti -2.15 -1.58 -1.38; Al -2.33 1.20 1.73; Ti 2.84 1.13 -0.70; Ti 0.20 -1.89 -2.74; Al 2.58 -1.69 -1.37; C 2.49 0.03 -2.47"}, "moving_most_across_the_top": "the guest", "at_the_end": {"neighbours": {"Al": {"count": 4, "shortest_Å": 2.48, "mean_Å": 2.65}, "C": {"count": 4, "shortest_Å": 2.05, "mean_Å": 2.18}, "Ti": {"count": 6, "shortest_Å": 2.52, "mean_Å": 2.87}}, "charge_e": null, "moment_μB": 0.0}, "jump_Å": 2.38, "neighbours_left_behind": 8, "other_atoms_that_moved_over_1_Å": ["Al 2.0", "Ti 1.3", "Al 1.2"], "band": [[0.0, 0.0], [0.4, 0.06], [0.4, 0.25], [0.5, 0.41], [0.6, 0.24], [0.9, 0.33], [1.2, 0.41], [1.8, 0.8], [2.3, 0.36], [2.4, 0.27], [2.4, 0.26]], "other_bands'_tops_eV": ["1.02", "1.02", "1.06", "1.19", "1.28"], "moved_with_spin": true, "rise_in_the_cell's_pressure_from_start_to_top_GPa": 0.86}, "notes_on_the_results": {"doubts": ["The host settled by 0.6 eV around this guest, so its cell is no longer quite the one that other guests met."]}}, {"cell": 2, "solution_energy_eV": {"r²SCAN": 0.0, "PBEsol": 0.06, "RPBE": 0.16}, "barrier_eV": {"PBEsol": 0.88}, "top_over_the_element_eV": {"PBEsol": 0.94, "RPBE": 1.0}, "end_over_start_eV": {"r²SCAN": 0.4, "PBEsol": 0.52, "RPBE": 0.4}, "log10_of_the_hop's_rate_per_s": {"100 °C": {"r²SCAN": 1.5, "PBEsol": 1.0, "RPBE": 1.5, "spread": 0.5}, "400 °C": {"r²SCAN": 6.8, "PBEsol": 6.5, "RPBE": 6.8, "spread": 0.3}}, "in_r²SCAN": {"start's_distance_from_the_void_Å": 0.2, "at_the_start": {"neighbours": {"Al": {"count": 8, "shortest_Å": 2.49, "mean_Å": 2.74}, "C": {"count": 1, "shortest_Å": 2.21, "mean_Å": 2.21}, "Ti": {"count": 3, "shortest_Å": 2.47, "mean_Å": 2.58}}, "charge_e": null, "moment_μB": 0.9, "cell's_moment_μB": 1.2, "moment's_size_in_each_method_μB": {"r²SCAN": 0.9, "PBEsol": 0.0, "RPBE": 0.0}, "atoms_near": "C 1.88 1.15 -0.02; Ti 1.53 0.01 -1.94; Al -2.32 0.88 -0.14; Al 0.10 -2.32 -1.13; Ti 0.32 2.46 0.82; Al -1.00 0.44 2.38; Al -0.05 -1.97 1.74; Ti 1.78 0.25 1.96; Al -1.46 -0.34 -2.37; Al -0.60 2.10 -1.87; Al -2.31 -1.75 0.01; Al 2.28 -1.97 0.25"}, "host_atoms_displaced_over_1_Å_at_the_start": {}, "rise_in_the_cell's_pressure_on_insertion_GPa": 0.92, "estimated_change_at_a_relaxed_volume_eV": {"solution_energy": -0.03, "barrier": 0.0}, "at_the_top": {"neighbours": {"Al": {"count": 7, "shortest_Å": 2.43, "mean_Å": 2.7}, "Ti": {"count": 3, "shortest_Å": 2.47, "mean_Å": 3.06}}, "charge_e": null, "moment_μB": 1.9, "cell's_moment_μB": 2.8, "moment's_size_in_each_method_μB": {"r²SCAN": 1.9, "PBEsol": 0.0, "RPBE": 0.9}, "atoms_near": "Al -2.04 1.30 0.21; Ti 2.09 0.63 -1.15; Al 0.67 -2.43 -0.41; Al -1.99 -1.49 0.70; Al 0.43 -1.45 2.23; Al -0.59 0.89 2.61; Al -0.19 2.57 -1.29; Al -1.43 0.62 -2.46; C 2.52 1.85 0.59; Al -1.45 -2.20 -1.82; Al 2.77 -1.49 0.83; Ti 0.88 2.96 1.25; Ti 2.20 0.81 2.43"}, "moving_most_across_the_top": "the guest", "at_the_end": {"neighbours": {"Al": {"count": 8, "shortest_Å": 2.4, "mean_Å": 2.66}, "Ti": {"count": 4, "shortest_Å": 2.76, "mean_Å": 2.93}}, "charge_e": null, "moment_μB": 0.6, "cell's_moment_μB": 0.5, "moment's_size_in_each_method_μB": {"r²SCAN": 0.6, "PBEsol": 0.0, "RPBE": 0.0}}, "jump_Å": 2.34, "neighbours_left_behind": 5, "other_atoms_that_moved_over_1_Å": ["Al 1.7", "Al 1.6"], "band": [[0.0, 0.0], [0.0, 0.13], [0.0, 0.26], [0.4, 0.57], [0.9, 0.82], [1.2, 0.81], [1.4, 0.79], [1.8, 0.67], [2.2, 0.48], [2.3, 0.35]], "other_bands'_tops_eV": ["0.83", "0.83", "1.00", "1.51 (unfinished)", "1.60 (unfinished)"], "moved_with_spin": true, "rise_in_the_cell's_pressure_from_start_to_top_GPa": -0.02}}, {"cell": 2, "solution_energy_eV": {"r²SCAN": 0.78, "PBEsol": 0.83, "RPBE": 0.86}, "barrier_eV": {"r²SCAN": 0.43, "PBEsol": 0.52, "RPBE": 0.41}, "top_over_the_element_eV": {"PBEsol": 1.35, "RPBE": 1.28}, "end_over_start_eV": {"r²SCAN": 0.06, "PBEsol": 0.16, "RPBE": 0.08}, "log10_of_the_hop's_rate_per_s": {"100 °C": {"r²SCAN": 7.1, "PBEsol": 5.9, "RPBE": 7.3, "spread": 1.4}, "400 °C": {"r²SCAN": 10.0, "PBEsol": 9.3, "RPBE": 10.1, "spread": 0.8}}, "in_r²SCAN": {"start's_distance_from_the_void_Å": 0.9, "at_the_start": {"neighbours": {"Al": {"count": 4, "shortest_Å": 2.39, "mean_Å": 2.58}, "C": {"count": 1, "shortest_Å": 2.05, "mean_Å": 2.05}, "Ti": {"count": 6, "shortest_Å": 2.43, "mean_Å": 2.83}}, "charge_e": null, "moment_μB": 1.4, "cell's_moment_μB": 1.8, "moment's_size_in_each_method_μB": {"r²SCAN": 1.4, "PBEsol": 0.0, "RPBE": 0.8}, "atoms_near": "C -0.19 -2.03 0.24; Al -0.16 2.15 1.04; Ti 0.25 -1.26 -2.05; Ti -0.34 -1.09 2.23; Al -0.02 1.77 -1.80; Al 2.32 0.55 -1.03; Al 1.99 0.47 1.93; Ti -2.56 0.94 1.19; Ti 1.96 -2.14 0.65; Ti -2.33 0.47 -1.87; C 0.34 -2.93 -0.76; Ti -2.36 -1.99 0.21; C -1.81 -1.81 -2.25; C 1.72 -1.39 2.61; C -2.55 -1.00 2.12"}, "host_atoms_displaced_over_1_Å_at_the_start": {}, "rise_in_the_cell's_pressure_on_insertion_GPa": 1.28, "estimated_change_at_a_relaxed_volume_eV": {"solution_energy": -0.06, "barrier": 0.01}, "at_the_top": {"neighbours": {"Al": {"count": 8, "shortest_Å": 2.53, "mean_Å": 2.72}, "Ti": {"count": 3, "shortest_Å": 2.81, "mean_Å": 2.98}}, "charge_e": null, "moment_μB": 1.6, "cell's_moment_μB": 1.8, "moment's_size_in_each_method_μB": {"r²SCAN": 1.6, "PBEsol": 0.0, "RPBE": 0.9}}, "moving_most_across_the_top": "Al, 4.4 Å from the guest", "at_the_end": {"neighbours": {"Al": {"count": 9, "shortest_Å": 2.58, "mean_Å": 2.75}, "Ti": {"count": 2, "shortest_Å": 2.81, "mean_Å": 2.91}}, "charge_e": null, "moment_μB": 1.6, "cell's_moment_μB": 2.3, "moment's_size_in_each_method_μB": {"r²SCAN": 1.6, "PBEsol": 0.0, "RPBE": 0.7}}, "jump_Å": 2.73, "neighbours_left_behind": 7, "other_atoms_that_moved_over_1_Å": ["Al 2.8", "Al 2.5", "Al 1.5", "Al 1.1"], "band": [[0.0, 0.0], [0.7, 0.08], [1.1, 0.25], [1.4, 0.31], [2.0, 0.34], [2.0, 0.4], [2.3, 0.49], [2.4, 0.26], [2.6, 0.1], [2.6, 0.21], [2.7, 0.17]], "band's_warnings": ["neb_end_point"], "other_bands'_tops_eV": ["0.75", "0.75 (unfinished)", "0.90 (unfinished)", "1.11 (unfinished)", "1.47 (unfinished)"], "moved_with_spin": true, "rise_in_the_cell's_pressure_from_start_to_top_GPa": -0.18}}, {"cell": 3, "solution_energy_eV": {"r²SCAN": -0.43, "PBEsol": -0.57, "RPBE": -0.39}, "barrier_eV": {"r²SCAN": 1.63, "PBEsol": 1.84, "RPBE": 1.59}, "top_over_the_element_eV": {"PBEsol": 1.26}, "end_over_start_eV": {"PBEsol": 0.88, "RPBE": 0.86}, "log10_of_the_hop's_rate_per_s": {"100 °C": {"r²SCAN": -9.1, "PBEsol": -11.9, "RPBE": -8.6, "spread": 3.3}, "400 °C": {"r²SCAN": 0.9, "PBEsol": -0.6, "RPBE": 1.2, "spread": 1.8}}, "in_r²SCAN": {"start's_distance_from_the_void_Å": 0.8, "at_the_start": {"neighbours": {"Al": {"count": 5, "shortest_Å": 2.47, "mean_Å": 2.66}, "C": {"count": 3, "shortest_Å": 1.95, "mean_Å": 2.15}, "Ti": {"count": 5, "shortest_Å": 3.08, "mean_Å": 3.23}}, "charge_e": null, "moment_μB": 0.3, "cell's_moment_μB": 0.2, "moment's_size_in_each_method_μB": {"r²SCAN": 0.3, "PBEsol": 0.0, "RPBE": 0.0}, "atoms_near": "C 0.46 -0.03 -1.90; C -0.62 1.31 1.53; C 0.70 1.77 1.44; Al -2.11 -0.16 -1.28; Al 2.18 0.36 1.11; Al 1.89 -1.46 -0.84; Al 0.12 -2.60 0.68; Ti -1.02 2.89 0.24; Ti 2.00 1.52 -1.82; Al -0.77 -1.09 2.84; Ti -2.54 0.82 1.75; Ti -0.78 1.74 -2.59; Al -2.56 -1.80 0.82; C 0.76 0.38 -3.28; Ti -0.40 -1.63 -3.13; C -3.57 -0.25 0.04; C 3.26 1.51 -0.20"}, "host_atoms_displaced_over_1_Å_at_the_start": {}, "rise_in_the_cell's_pressure_on_insertion_GPa": 0.57, "estimated_change_at_a_relaxed_volume_eV": {"solution_energy": -0.01, "barrier": -0.03}, "at_the_top": {"neighbours": {"Al": {"count": 7, "shortest_Å": 2.42, "mean_Å": 2.56}, "C": {"count": 1, "shortest_Å": 2.22, "mean_Å": 2.22}, "Ti": {"count": 1, "shortest_Å": 3.46, "mean_Å": 3.46}}, "charge_e": null, "moment_μB": 1.4, "cell's_moment_μB": 1.6, "moment's_size_in_each_method_μB": {"r²SCAN": 1.4, "PBEsol": 0.0, "RPBE": 0.7}, "atoms_near": "C 1.51 1.22 1.08; Al 0.72 2.20 -0.68; Al -1.18 -1.44 -1.67; Al -0.63 -2.29 0.88; Al -2.25 0.09 1.19; Al 2.56 -0.01 -0.21; Al 0.03 1.03 2.46; Al 0.54 0.38 -2.61; C -1.60 2.74 -0.22; Ti 1.37 -2.83 -1.44"}, "moving_most_across_the_top": "the guest", "at_the_end": {"neighbours": {"Al": {"count": 7, "shortest_Å": 2.42, "mean_Å": 2.66}, "C": {"count": 2, "shortest_Å": 2.17, "mean_Å": 2.26}, "Ti": {"count": 4, "shortest_Å": 2.71, "mean_Å": 3.2}}, "charge_e": null, "moment_μB": 1.0, "cell's_moment_μB": 1.1, "moment's_size_in_each_method_μB": {"r²SCAN": 1.0, "PBEsol": 0.0, "RPBE": 0.0}}, "jump_Å": 3.79, "neighbours_left_behind": 10, "other_atoms_that_moved_over_1_Å": [], "band": [[0.0, 0.0], [0.2, 0.82], [1.3, 1.09], [1.8, 1.17], [2.6, 1.6], [3.1, 1.14], [3.2, 0.91], [3.2, 0.9], [3.2, 1.17], [3.3, 1.05], [3.8, 0.85]], "other_bands'_tops_eV": ["1.60", "1.72", "1.72", "2.11 (unfinished)", "2.17 (unfinished)"], "moved_with_spin": true, "rise_in_the_cell's_pressure_from_start_to_top_GPa": 0.52}}, {"cell": 3, "solution_energy_eV": {"r²SCAN": 0.79, "PBEsol": 0.6}, "barrier_eV": {"r²SCAN": 1.02, "PBEsol": 1.2, "RPBE": 1.07}, "top_over_the_element_eV": {"r²SCAN": 1.8, "PBEsol": 1.8, "RPBE": 1.77}, "end_over_start_eV": {"r²SCAN": -0.09, "PBEsol": -0.03, "RPBE": -0.06}, "log10_of_the_hop's_rate_per_s": {"100 °C": {"r²SCAN": -0.8, "PBEsol": -3.3, "RPBE": -1.6, "spread": 2.5}, "400 °C": {"r²SCAN": 5.5, "PBEsol": 4.2, "RPBE": 5.1, "spread": 1.3}}, "in_r²SCAN": {"start's_distance_from_the_void_Å": 0.5, "at_the_start": {"neighbours": {"Al": {"count": 5, "shortest_Å": 2.59, "mean_Å": 2.73}, "C": {"count": 2, "shortest_Å": 1.89, "mean_Å": 2.0}, "Ti": {"count": 4, "shortest_Å": 2.46, "mean_Å": 2.57}}, "charge_e": null, "moment_μB": 0.0}, "host_atoms_displaced_over_1_Å_at_the_start": {}, "rise_in_the_cell's_pressure_on_insertion_GPa": 1.83, "estimated_change_at_a_relaxed_volume_eV": {"solution_energy": -0.1, "barrier": 0.03}, "at_the_top": {"neighbours": {"Al": {"count": 4, "shortest_Å": 2.44, "mean_Å": 2.67}, "C": {"count": 3, "shortest_Å": 2.29, "mean_Å": 2.38}, "Ti": {"count": 5, "shortest_Å": 2.52, "mean_Å": 2.84}}, "charge_e": null, "moment_μB": 1.0, "cell's_moment_μB": 1.2, "moment's_size_in_each_method_μB": {"r²SCAN": 1.0, "PBEsol": 0.0, "RPBE": 0.0}, "atoms_near": "C -2.11 0.20 -0.87; C 0.17 -0.03 -2.30; Al 1.45 -1.26 -1.51; Ti -0.71 1.93 1.44; Al 0.74 -0.36 2.38; C -1.22 0.00 2.23; Ti -1.17 -1.57 -1.65; Ti -1.03 1.57 -1.94; Al 1.25 2.44 -0.39; Al 0.76 -2.83 0.19; Ti -1.56 -2.00 1.53; Al 3.33 0.44 -0.50; Ti 1.86 1.03 -2.73; Al -3.37 -1.03 -0.09"}, "moving_most_across_the_top": "the guest", "at_the_end": {"neighbours": {"Al": {"count": 5, "shortest_Å": 2.59, "mean_Å": 2.71}, "C": {"count": 2, "shortest_Å": 1.93, "mean_Å": 1.97}, "Ti": {"count": 6, "shortest_Å": 2.78, "mean_Å": 3.08}}, "charge_e": null, "moment_μB": 0.0}, "jump_Å": 2.68, "neighbours_left_behind": 6, "other_atoms_that_moved_over_1_Å": ["Al 2.6", "Ti 1.1", "Al 1.0"], "band": [[0.0, 0.0], [0.1, 0.19], [0.3, 0.6], [0.5, 0.69], [1.0], [1.4, 0.56], [1.6, 0.42], [1.8, 0.41], [2.3, 0.06], [2.5, 0.01], [2.7, -0.1]], "other_bands'_tops_eV": ["0.87", "0.87", "1.60 (unfinished)", "1.63 (unfinished)"], "moved_with_spin": false, "rise_in_the_cell's_pressure_from_start_to_top_GPa": -0.29}}], "run_times": ["a search for paths on the learned potential PET-MAD-S 1.6 (111 atoms): 3,424 s on 16 vCPUs (AMD EPYC).", "r²SCAN relaxations and elastic bands in our DFT code, for a guest in a void, 13 runs (111 atoms): 54 to 276 s each on one H100.", "searches for saddles and their ends with a learned potential, and not DFT, 6 runs (111 atoms): 120 to 304 s each on one shared H100.", "searches for lower electronic states, and single points in r²SCAN, PBEsol and RPBE, in our DFT code, 7 runs (110 to 111 atoms): 26 to 105 s each on one H100.", "a search for paths on the learned potential PET-MAD-S 1.6 (111 atoms): 2,731 s on 4 vCPUs (AMD EPYC).", "r²SCAN relaxation of an element's crystal in our DFT code (1 atoms): 10 s on 8 vCPUs (AMD EPYC).", "PBEsol relaxation of an element's crystal in our DFT code (1 atoms): 8 s on 8 vCPUs (AMD EPYC).", "RPBE relaxation of an element's crystal in our DFT code (1 atoms): 8 s on 8 vCPUs (AMD EPYC).", "searches for lower electronic states, and single points in r²SCAN, PBEsol and RPBE, in our DFT code, 3 runs (110 atoms): 23 to 27 s each on one H200."]}